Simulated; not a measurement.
{"formula": "Cd2P3Cl", "space_group": "C2/c", "property": "effective masses", "method": {"name": "r²SCAN without spin–orbit coupling or phonons, as the bare bands' conductivity masses, averaged over each edge's carriers at 300 K", "program": "The DFT code and BoltzTraP2 26.3.1", "known_error": "In our tests against HSE06 with spin–orbit coupling, r²SCAN's mean masses were 8% off for the electrons of 12 semiconductors and 13% off for the holes of nine, which were mostly too light."}, "notes": ["A carrier's mass is the harmonic mean over directions.", "The distance to the next band is the least at one k-point, among the states within 0.1 eV of the edge.", "Coordinates of k are in the reciprocal axes of the conventional cell.", "The remaining notes are on the crystal's structure and ground state.", "The gap in r²SCAN is typically 20 to 30% too narrow, by our tests."], "values": {"electron_mass_mₑ": 0.39, "electron_masses_by_direction_mₑ": {"at 2° from [101]": 0.31, "at 5° from [10−1]": 0.38, "along b": 0.52}, "electron_density_of_states_mass_mₑ": 0.6, "effective_density_of_conduction_states_at_300_K_per_cm3": 1.2e+19, "conduction_bottom_at": "near k = (0, 0.56, 0)", "distance_to_the_next_conduction_band_eV": 1.07, "hole_mass_mₑ": 0.59, "hole_masses_by_direction_mₑ": {"at 5° from c": 0.41, "along b": 0.75, "at 5° from the normal to the bc plane": 0.78}, "hole_density_of_states_mass_mₑ": 0.9, "effective_density_of_valence_states_at_300_K_per_cm3": 2.2e+19, "valence_top_at": "near k = (0.73, 0, −0.23)", "distance_to_the_next_valence_band_eV": 0.47}, "structure": {"cell": {"a": 8.027, "b": 9.055, "c": 7.6, "beta": 100.57}, "sites": [["Cd", "8f", 0.2433, 0.1513, 0.2867], ["P", "4e", 0, 0.8038, 0.25], ["P", "8f", 0.1159, 0.0463, 0.9653], ["Cl", "4e", 0, 0.3634, 0.25]], "relaxed_in": "r²SCAN", "starting_structure": "a measured one from the Crystallography Open Database"}, "ground_state": {"method": "r²SCAN", "program": "dft", "energy_above_hull_meV_per_atom": 2, "magnetic_order": "none"}, "notes_on_the_results": {"notes": ["The remaining notes are on the crystal's structure and ground state.", "The crystal's relaxation began in space group Cc with 12 atoms in the primitive cell, and ended within 0.03 Å of the higher symmetry of space group C2/c."]}, "run_times": {"this_property": ["r²SCAN single point with band energies, 2 runs (12 atoms, 36 k-points): 14 s (bands at 2 k-points) and 27 s (bands at 56 k-points) on 4 vCPUs (AMD EPYC).", "r²SCAN single point with band energies, 5 runs (12 atoms, 36 k-points): from 15 s (bands at 210 k-points) to 37 s (bands at 320 k-points) on 16 vCPUs, summing to 2.0 min.", "BoltzTraP2, band interpolation and Boltzmann transport (12 atoms, 3 bands, 748 irreducible k-points): 27 s on 4 vCPUs (AMD EPYC).", "Together these used 37 vCPU-minutes."]}}